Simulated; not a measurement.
{"formula": "Y7Mg", "space_group": "Fm-3m", "property": "relaxed structure and formation energy", "method": {"name": "r²SCAN", "program": "dft", "known_error": "On alloys and other crystals with few anions or none in our tests, it missed measured formation enthalpies by 0.05 eV per atom and volumes by 1.5% on average. Its competing phases and elements may have used any of our builds. Put on one zero, their energies agreed within 0.13 meV per atom in nine of ten, but about one magnetic run in fifty ended in another state."}, "notes": ["A learned potential took the relaxation's first steps, and DFT finished it. No distortion of lower symmetry was looked for, except any that an order of spins or orbitals brings, so the crystal may be unstable against one.", "The hull is built from a list of measured and predicted phases of these elements, in the same method. Most of those were relaxed by a learned potential and then loosely by DFT, which in a few left the potential's cell as it was.", "In our tests the cohesive energies of 22 transition metals missed by 0.4 eV per atom on average, and a compound carries its elements' errors in proportion.", "The states at the Fermi level are averaged over about 0.1 eV.", "A label such as Y1 counts that element's sites, in the structure's order.", "The formation energy is relative to hcp Y (ferromagnetic in r²SCAN, unlike the real metal; the moments lower that metal by about 40 meV per Y atom) and hcp Mg.", "Our list of phases has no other structure of this formula, so none was compared."], "values": {"formation_energy_eV_per_atom": 0.074, "energy_above_hull_meV_per_atom": 102, "cohesive_energy_eV_per_atom": 3.74, "band_gap_eV": 0.0, "states_at_fermi_level_per_eV_per_atom": 1.4, "unenhanced_sommerfeld_coefficient_mJ_per_K2_per_mol_of_atoms": 3.3, "density_g_per_cm3": 4.19, "volume_Å3_per_atom": 32.05, "magnetic_order": "none", "dimensions_of_bonding": 3, "is_polar": false, "nearest_neighbours_Å": {"Y–Mg": 3.57, "Y–Y": 3.57}, "neighbours": {"Y1": "12 Y at 3.57 Å [cuboctahedron]", "Y2": "10 Y at 3.57 Å and 2 Mg at 3.57 Å [cuboctahedron]", "Mg": "12 Y at 3.57 Å [cuboctahedron]"}, "lowest_mixture_of_other_formulas": [{"formula": "Y", "share_of_atoms": 0.75}, {"formula": "YMg", "space_group": "Pm-3m", "share_of_atoms": 0.25, "formation_energy_eV_per_atom": -0.112, "structure_is_from": "the Materials Project"}], "energy_above_that_mixture_meV_per_atom": 102}, "structure": {"cell": {"a": 10.085}, "sites": [["Y", "4a", 0, 0, 0], ["Y", "24d", 0, 0.25, 0.25], ["Mg", "4b", 0.5, 0.5, 0.5]], "relaxed_in": "r²SCAN", "before_relaxation": {"source": "a calculated one from the Alexandria database", "space_group": "Fm-3m", "cell": {"a": 10.006}, "sites": [["Y", "4a", 0, 0, 0], ["Y", "24d", 0, 0.25, 0.25], ["Mg", "4b", 0.5, 0.5, 0.5]]}}, "notes_on_the_results": {"notes": ["No lower state came from starting with parallel or opposed spins."]}, "run_times": {"relaxation_and_ground_state": ["The learned potential PET-MAD, first guess at the structure, which DFT may not use (8 atoms): 15 s on 4 vCPUs (AMD EPYC).", "r²SCAN single point, 17 runs: from 6 s (8 atoms, 5×5×5 k-mesh, light settings) to 45 s (16 atoms, 64 k-points, spin-polarised, light settings) on 4 vCPUs (AMD EPYC), summing to 4.4 min.", "r²SCAN relaxation (8 atoms, 6×6×6 k-mesh, 4 steps): 12 s on 4 vCPUs (AMD EPYC).", "r²SCAN single point with band energies (8 atoms, 6×6×6 k-mesh, bands at 47 k-points): 13 s on 4 vCPUs (AMD EPYC).", "Together these used 20 vCPU-minutes."]}}